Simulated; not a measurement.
{"formula": "Au8In3", "space_group": "C2/m", "property": "orbital make-up of the electronic states", "method": {"name": "r²SCAN, with Löwdin's projections of the states", "program": "our DFT code", "known_error": "In our tests on 61 crystals, our DFT code and VASP agreed within 0.05 eV on a centre and 1 point on a share nine times in ten, but another choice of orbitals often changes a share by 10 to 60% of itself, and typically moves a centre by 0.1 eV, or by 0.3 for an early metal's d and 0.7 for a metal's p."}, "notes": ["Our DFT code projects the states on free atoms' orbitals, made orthogonal by Löwdin's method, and our own script averages over energy, so counts and shares are approximate.", "A shell's centre is the mean energy of the middle 80% of its filled states, over all its element's atoms, and its marks are the means around their 10% and 90% points. Its count includes its share of the bonds, so a formally empty shell has one too.", "Energies are from the Fermi level, and states are counted down to −12 eV, or −17 for In 5s and In 5p. A shell may have gaps between its marks, so its centre is a mean and needn't be a level. Weight in a distant band can pull a mark far out, and the centre too.", "Densities of states are of both spins, and are converged to about 5%, except beside narrow peaks and in dips. Those at the Fermi level are averaged over about 0.1 eV, so beside a steep edge they take in its tail.", "The rest of the states lies in shells that aren't named, such as most elements' outer s, or in no orbital, as between the atoms. Most metals' empty p shells aren't projected on, so their neighbours' counts and shares take in part of that weight.", "These states are calculated without spin–orbit coupling, which would split Au 5d and In 5p."], "caution": "The crystal's structure or ground state is in some doubt; see the notes after the results.", "values": {"filled_shells": {"Au 5d": {"electrons_per_atom": 9.7, "centre_eV": -4.75, "lower_mark_eV": -6.4, "upper_mark_eV": -3.0}, "In 5s": {"electrons_per_atom": 1.3, "centre_eV": -6.13, "lower_mark_eV": -9.2, "upper_mark_eV": -0.9}, "In 5p": {"electrons_per_atom": 2.4, "centre_eV": -4.28, "lower_mark_eV": -7.8, "upper_mark_eV": -0.7}}, "states_at_the_fermi_level_per_eV_per_atom": 0.28, "mean_states_per_eV_per_atom_in_ranges_from_the_fermi_level": {"−1.5 to 0 eV": 0.3, "−0.3 to 0 eV": 0.3, "0 to 0.3 eV": 0.25, "0 to 1.5 eV": 0.31}, "shares_at_the_fermi_level_percent": {"In 5p": 34, "Au 5d": 21, "In 5s": 13, "the rest": 33}, "states_at_the_fermi_level_per_eV_per_atom_of_its_element": {"Au 5d": 0.079, "In 5s": 0.14, "In 5p": 0.34}}, "structure": {"cell": {"a": 9.574, "b": 4.06, "c": 10.765, "beta": 102.91}, "sites": [["Au", "4i", 0.1654, 0, 0.2697], ["Au", "4i", 0.2745, 0, 0.9082], ["Au", "4i", 0.3696, 0, 0.5444], ["Au", "4i", 0.4471, 0, 0.1785], ["In", "2a", 0, 0, 0], ["In", "4i", 0.1082, 0, 0.6422]], "relaxed_in": "r²SCAN", "starting_structure": "a calculated one from the Alexandria database"}, "ground_state": {"method": "r²SCAN", "program": "our DFT code", "energy_above_hull_meV_per_atom": 20, "magnetic_order": "none"}, "notes_on_the_results": {"notes": ["Within 1.5 eV of the Fermi level the density of states, per eV and atom and averaged over about 0.1 eV, is highest (0.37) at +1.20 eV. Within 1.5 eV of the Fermi level it is lowest (0.24) at +0.45 eV.", "The remaining notes are on the crystal's structure and ground state.", "Another structure of this formula, one built by analogy with a form of Au₈Al₃, in space group R-3c, lies 10 meV per atom below the crystal."]}, "run_times": {"this_property": ["Our DFT code, r²SCAN single point with density of states (11 atoms, 400 k-points, 2,268-point k-mesh for the density of states): 61 s on 16 vCPUs (AMD EPYC)."]}}